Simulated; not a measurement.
{"formula": "Sc4Ga3Al", "space_group": "Pmm2", "property": "magnetic moments under pressure", "method": {"name": "r²SCAN, from cells of slightly less and more volume with the shape and atoms relaxed, at 0 K", "program": "dft", "known_error": "In our tests of r²SCAN on three strongly magnetic metals, the net moment's fall with pressure was within 12% of the measured one in two of them, but three times too small in YFe₂, and in 29 crystals whose d ln m/d ln V was 1 or more, another meta-GGA found no magnetic order in half, and typically differed by a factor of two in the rest."}, "caution": "The crystal's structure or ground state is in some doubt; see the notes after the results.", "values": {"log_moment_slope_with_log_volume": 0.09, "hydrostatic_bulk_modulus_GPa": 78.7}, "structure": {"cell": {"a": 4.043, "b": 3.902, "c": 10.257}, "sites": [["Sc", "1a", 0, 0, 0], ["Sc", "1b", 0, 0.5, 0.2822], ["Sc", "1c", 0.5, 0, 0.5039], ["Sc", "1d", 0.5, 0.5, 0.7775], ["Ga", "1a", 0, 0, 0.7194], ["Ga", "1b", 0, 0.5, 0.5611], ["Ga", "1c", 0.5, 0, 0.2241], ["Al", "1d", 0.5, 0.5, 0.066]], "relaxed_in": "r²SCAN", "starting_structure": "a calculated one from the Alexandria database"}, "ground_state": {"method": "r²SCAN", "program": "dft", "energy_above_hull_meV_per_atom": 37, "magnetic_order": "ferromagnetic", "kind_of_order_is_decided_in_this_method": false}, "notes_on_the_results": {"notes": ["With 2% less and more volume (steps of 0.02 in ln V), and the shape and atoms relaxed, in the same magnetic order, the pressure changes by +1.63 and −1.52 GPa, which is a bulk modulus of 78.7 GPa. Each 1% of volume changes a by 0.47%, b by 0.28% and c by 0.25%.", "The integral of the spin density's size, which is 0.11 μB per atom, changes by −0.07% when squeezed and by +0.30% when stretched, so d ln m/d ln V is 0.09. The net moment changes by +0.005 and −0.003 μB per formula unit.", "The remaining notes are on the crystal's structure and ground state.", "The magnetic order is undecided, since the lowest states are too close to rank with confidence. DFT often gives a metal weak moments that the real one lacks, so this one's may not be real."]}, "run_times": {"this_property": ["r²SCAN relaxation in a fixed cell, 8 runs (8 atoms, 560 k-points, spin-polarised): from 44 s (2 steps) to 91 s (4 steps) on 16 vCPUs (AMD EPYC), summing to 8.0 min."]}}